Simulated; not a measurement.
{"formula": "YbAg2", "space_group": "I4/mmm", "property": "magnetic moments under pressure", "method": {"name": "r²SCAN, from cells of slightly less and more volume with the shape and atoms relaxed, at 0 K", "program": "dft", "known_error": "In our tests of r²SCAN on three strongly magnetic metals, the net moment's fall with pressure was within 12% of the measured one in two of them, but three times too small in YFe₂, and in 29 crystals whose d ln m/d ln V was 1 or more, another meta-GGA found no magnetic order in half, and typically differed by a factor of two in the rest."}, "notes": ["The values leave out spin–orbit coupling.", "The remaining notes are on the crystal's structure and ground state.", "A real form can lie above another if it is made at high pressure or temperature. DFT can also misrank two forms, as r²SCAN puts rutile above anatase, and hcp Co above bcc.", "r²SCAN binds trivalent Yb too weakly, by about 0.6 eV for each Yb atom beyond its usual error, and divalent YbCl₂ by 0.4, in our tests against measurement. It also puts Yb's filled 4f levels too high, which narrows the gap of a compound of divalent Yb or closes it."], "caution": "Some of these results are doubtful; see the notes after them.", "structure": {"cell": {"a": 3.674, "c": 9.452}, "sites": [["Yb", "2a", 0, 0, 0], ["Ag", "4e", 0, 0, 0.3247]], "relaxed_in": "r²SCAN", "starting_structure": "a calculated one from the Materials Project"}, "values": {"log_moment_slope_with_log_volume": -1.96, "hydrostatic_bulk_modulus_GPa": 65.6}, "ground_state": {"method": "r²SCAN", "program": "dft", "energy_above_hull_meV_per_atom": 34, "magnetic_order": "antiferromagnetic", "kind_of_order_is_decided_in_this_method": false}, "notes_on_the_results": {"notes": ["With 2% less and more volume (steps of 0.02 in ln V), and the shape and atoms relaxed, in the same magnetic order, the pressure changes by +1.38 and −1.24 GPa, which is a bulk modulus of 65.6 GPa. Each 1% of volume changes a by 0.36% and c by 0.29%.", "The integral of the spin density's size, which is 0.07 μB per atom, changes by +3.87% when squeezed and by −3.95% when stretched, so d ln m/d ln V is −1.96.", "Its elastic constants didn't settle whether the structure is mechanically stable, and these results are for it with its symmetry kept.", "The remaining notes are on the crystal's structure and ground state.", "The crystal lies 34 meV per atom above another structure of this formula, one from the Materials Project in space group Imma.", "The magnetic order is undecided, since the lowest states are too close to rank with confidence. DFT often gives a metal weak moments that the real one lacks, so this one's may not be real.", "Spin–orbit coupling takes the ground state's density of states at the Fermi level from 1.09 to 1.88 per eV per atom. So large a change may come from a sharp peak, and is then unreliable."]}, "run_times": {"this_property": ["r²SCAN relaxation in a fixed cell, 6 runs (6 atoms, 768 k-points, spin-polarised): from 48 s to 2.4 min (both of those: 3 steps) on 16 vCPUs, summing to 9.7 min."]}}